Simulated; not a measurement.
{"formula": "Ag3Sc2GeSe6", "space_group": "C2/m", "property": "plasma frequency and Fermi velocity", "method": {"name": "r²SCAN", "program": "The DFT code and BoltzTraP2 26.3.1", "known_error": "In our tests on 28 metals, its plasma frequencies missed the measured ones by 13% in the median and were mostly too high, most of all in the magnets Fe and FeSn, at 1.7 and 2.6 times the measured."}, "notes": ["BoltzTraP2 interpolated the bands from 262 irreducible k-points. The sums over the Fermi surface are at 300 K, without spin–orbit coupling. The plasma frequency is Drude's, unscreened. All electrons are taken to have one mean free path λ, which isn't calculated. Correlations that make electrons heavier are left out."], "structure": {"cell": {"a": 17.516, "b": 3.895, "c": 7.871, "beta": 104.09}, "sites": [["Ag", "2a", 0, 0, 0], ["Ag", "4i", 0.3283, 0, 0.6529], ["Sc", "4i", 0.3344, 0, 0.1599], ["Ge", "2c", 0, 0, 0.5], ["Se", "4i", 0.1591, 0, 0.5961], ["Se", "4i", 0.174, 0, 0.0843], ["Se", "4i", 0.4966, 0, 0.2543]], "relaxed_in": "r²SCAN", "starting_structure": "a calculated one from the Alexandria database"}, "values": {"plasma_frequency_eV": 1.85, "rms_fermi_velocity_1e5_m_per_s": 3.57, "resistivity_times_mean_free_path_1e-16_ohm_m2": 56.0, "lowest_plasma_frequency_eV": 1.6, "highest_plasma_frequency_eV": 2.19, "resistivity_times_mean_free_path_along_best_axis_1e-16_ohm_m2": 42.2, "resistivity_times_mean_free_path_along_worst_axis_1e-16_ohm_m2": 72.6}, "ground_state": {"method": "r²SCAN", "program": "dft", "energy_above_hull_meV_per_atom": 79, "magnetic_order": "none"}, "notes_on_the_results": {"notes": ["The plasma frequency is 2.19 eV along b, 1.70 at 4° from the normal to the ab plane and 1.60 at 4° from a, with a root mean square of 1.85. On their own k-mesh, these sums have 0.22 states per eV and atom at the Fermi level.", "The resistivity times λ is 42.2 × 10⁻¹⁶ Ω m² along b, 61.9 at 2° from the normal to the ab plane and 72.6 at 2° from a, with a harmonic mean of 56.0.", "The remaining notes are on the crystal's structure and ground state.", "The ground state's Fermi level lies about 0.7 eV below a gap of about 0.6 eV, with 1 hole between them for every 12 atoms."]}, "run_times": {"this_property": ["r²SCAN single point with band energies, 3 runs (12 atoms, 200 k-points): from 11 s (bands at 86 k-points) to 34 s (bands at 320 k-points) on 16 vCPUs, summing to 67 s.", "BoltzTraP2, band interpolation and Boltzmann transport, 2 runs (12 atoms, 3 bands): 2 s (86 irreducible k-points) and 2 s (262 irreducible k-points) on 4 vCPUs (AMD EPYC).", "Together these used 18 vCPU-minutes."]}}